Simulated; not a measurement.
{"formula": "Cs2Ba3(P2O7)2", "space_group": "P2_12_12_1", "property": "relaxed structure and ground state", "method": {"name": "vdW-DF-cx", "program": "VASP 6.6.1", "in_general": "The crystal is relaxed with density functional theory in VASP, a plane-wave PAW code, using vdW-DF-cx, a nonlocal van der Waals functional, with spin. DFT starts from a learned potential's guess (PET-MAD or PET-OMat) where that lies near the starting structure, and from the starting structure too where the guess goes far. A few collinear magnetic orders are tried wherever a moment survives, and the relaxation keeps the starting symmetry unless such an order lowers it. All this is at 0 K, for perfectly ordered crystals, without zero-point energy, spin–orbit coupling or a Hubbard U. VASP gives the energies, forces and stresses, and our own optimiser moves the atoms and the cell, with the stress corrected for the finite cutoff."}, "structure": {"cell": {"a": 8.986, "b": 9.552, "c": 18.739}, "sites": [["Cs", "4a", 0.083, 0.1941, 0.1264], ["Cs", "4a", 0.2273, 0.6672, 0.829], ["Ba", "4a", 0.0613, 0.0302, 0.5086], ["Ba", "4a", 0.0852, 0.143, 0.8856], ["Ba", "4a", 0.2516, 0.6661, 0.1635], ["P", "4a", 0.0237, 0.8734, 0.0111], ["P", "4a", 0.1061, 0.9549, 0.7134], ["P", "4a", 0.1182, 0.9547, 0.2955], ["P", "4a", 0.2141, 0.5918, 0.4932], ["O", "4a", 0.0043, 0.481, 0.7253], ["O", "4a", 0.0261, 0.3097, 0.5602], ["O", "4a", 0.0395, 0.4837, 0.23], ["O", "4a", 0.0502, 0.7615, 0.0679], ["O", "4a", 0.0902, 0.8107, 0.6798], ["O", "4a", 0.1136, 0.0746, 0.659], ["O", "4a", 0.1132, 0.7187, 0.5043], ["O", "4a", 0.1165, 0.4641, 0.4569], ["O", "4a", 0.1462, 0.9958, 0.3737], ["O", "4a", 0.1491, 0.9806, 0.0031], ["O", "4a", 0.1668, 0.3881, 0.9355], ["O", "4a", 0.1791, 0.8067, 0.2816], ["O", "4a", 0.2201, 0.4647, 0.0628], ["O", "4a", 0.226, 0.0603, 0.2493]], "relaxed_in": "vdW-DF-cx", "starting_structure": "a measured one from the Crystallography Open Database", "before_relaxation": {"space_group": "P2_12_12_1", "cell": {"a": 9.017, "b": 9.606, "c": 18.689}, "sites": [["Cs", "4a", 0.0827, 0.1917, 0.1283], ["Cs", "4a", 0.2325, 0.6683, 0.8304], ["Ba", "4a", 0.0671, 0.0263, 0.5092], ["Ba", "4a", 0.0837, 0.147, 0.8845], ["Ba", "4a", 0.2485, 0.6662, 0.163], ["P", "4a", 0.0193, 0.8733, 0.0101], ["P", "4a", 0.1033, 0.9589, 0.7141], ["P", "4a", 0.1192, 0.9559, 0.2944], ["P", "4a", 0.2122, 0.5924, 0.4945], ["O", "4a", 0.0076, 0.4829, 0.7265], ["O", "4a", 0.0327, 0.3072, 0.5587], ["O", "4a", 0.0329, 0.4915, 0.2318], ["O", "4a", 0.0467, 0.7639, 0.0676], ["O", "4a", 0.0872, 0.817, 0.68], ["O", "4a", 0.1141, 0.0754, 0.6603], ["O", "4a", 0.1149, 0.7193, 0.5041], ["O", "4a", 0.1158, 0.4661, 0.4591], ["O", "4a", 0.1437, 0.9924, 0.3729], ["O", "4a", 0.1456, 0.9754, 0.0007], ["O", "4a", 0.1679, 0.3882, 0.9384], ["O", "4a", 0.1747, 0.8087, 0.2803], ["O", "4a", 0.225, 0.4612, 0.0643], ["O", "4a", 0.2344, 0.0559, 0.2519]]}}, "values": {"volume_Å3_per_atom": 17.48, "density_g_per_cm3": 4.24, "formation_energy_eV_per_atom": -2.722, "band_gap_eV": 5.07, "least_direct_gap_eV": 5.07, "magnetic_order": "none"}, "measured": ["The calculation began from the structure of COD 7037898 (Li et al., Dalton Transactions, 2016, doi:10.1039/c5dt05026j)."], "notes_on_the_results": {"notes": ["Relaxed Cs₂Ba₃(P₂O₇)₂: space group P2_12_12_1, 92 atoms in the primitive cell, 17.48 Å³ per atom, 4.24 g/cm³", "Neighbours: Cs1 has 11 O at 2.93 to 3.66 Å and 5 P at 3.41 to 3.79 Å [1 more O at 3.79 Å]. Cs2 has 10 O at 3.03 to 3.55 Å [1 more O at 3.79 Å]. Ba1 has 8 O at 2.61 to 3.01 Å. Ba2 has 7 O at 2.56 to 2.92 Å [2 more O at 3.49 to 3.57 Å]. Ba3 has 7 O at 2.67 to 2.87 Å [distorted BaO₇ pentagonal bipyramid]. P1, P2 and P4 have 4 O at 1.52 to 1.66 Å. P3 has 4 O (1 at 1.52, 2 at 1.54 and 1 at 1.65 Å) and 1 Cs at 3.41 Å. O1, O2, O4, O6 and O11 have 1 P at 1.53 to 1.54 Å, 2 Ba at 2.63 to 2.89 Å and 1 Cs at 3.20 to 3.55 Å. O3 has 1 P at 1.52 Å, 1 Ba at 2.87 Å and 3 Cs (1 at 3.15, 1 at 3.40 and 1 at 3.53 Å). O5 has 1 P at 1.52 Å, 1 Ba at 2.56 Å and 2 Cs at 3.10 and 3.35 Å. O7 has 1 P at 1.53 Å, 2 Ba at 2.82 and 3.01 Å and 2 Cs at 3.03 and 3.66 Å. O8 and O14 have 2 P at 1.64 to 1.66 Å (130 to 134° apart) and 2 Cs at 2.93 to 3.24 Å. O9 has 1 P at 1.54 Å, 2 Ba at 2.66 and 2.76 Å and 2 Cs at 3.52 and 3.54 Å. O10, O12 and O13 have 1 P at 1.53 to 1.54 Å, 2 Ba at 2.61 to 2.93 Å and 1 Cs at 3.10 to 3.14 Å. The shortest Ba–P distance is 3.29 Å.", "Formation energy: −2.722 eV per atom, from bcc Cs (space group Im-3m), bcc Ba (space group Im-3m), black P (space group Cmce; measured enthalpies usually start from red P or else from white P, which lies higher) and O₂ molecules.", "Magnetism: no moments survive from a start with parallel spins.", "Band gap (vdW-DF-cx): 5.07 eV, direct, at Γ."]}, "run_times": {"this_calculation": ["The learned potential PET-MAD, first guess at the structure, which DFT may not use (92 atoms): 31 s on 4 vCPUs (AMD EPYC).", "VASP, vdW-DF-cx single point, 2 runs (92 atoms): 24 min (4 k-points, spin-polarised, light settings) and 26 min (18 k-points) on 32 vCPUs (AMD EPYC).", "The learned potential PET-OMat, finite-difference Hessian to precondition DFT's relaxation (92 atoms): 37 s on 4 vCPUs (AMD EPYC).", "VASP, vdW-DF-cx relaxation (92 atoms, 4 k-points, 6 steps): 2.5 h on 32 vCPUs (AMD EPYC).", "VASP, vdW-DF-cx single point with band energies (92 atoms, 8 k-points, bands at 32 k-points): 64 min on 32 vCPUs (AMD EPYC).", "Together these used 142 vCPU-hours."]}}